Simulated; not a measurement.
{"formula": "Sr2LuCrO6", "space_group": "C2/m", "property": "band gap", "method": {"name": "HSE06, without phonons or spin–orbit coupling", "program": "dft", "known_error": "In our tests on 44 magnetic insulators of 3d metals, HSE06 missed the measured gap, mostly an edge of absorption, by 0.7 eV on average, and was usually too wide."}, "notes": ["The least direct gap is taken within one spin.", "HSE06's band edges were sought on its k-mesh, at points where the ground state's bands lie at or near their edges, and where its own levels pointed to a narrower gap. So a place that symmetry doesn't fix is usually taken from those bands, and is only rough.", "HSE06 can hold up moments and open a false gap in a compound that is really a metal, as many with one d electron or a mixed valence are.", "Coordinates of k are in the reciprocal axes of the conventional cell.", "The remaining notes are on the crystal's structure and ground state.", "r²SCAN+U can choose the wrong magnetic order, or give one to a crystal that really has none.", "With a U, an order of the d orbitals can distort a crystal far more than it really does."], "structure": {"cell": {"a": 9.684, "b": 5.676, "c": 5.712, "beta": 125.81}, "sites": [["Sr", "4i", 0.2479, 0, 0.7423], ["Lu", "2a", 0, 0, 0], ["Cr", "2d", 0, 0.5, 0.5], ["O", "4i", 0.2732, 0, 0.2144], ["O", "8j", 0.0316, 0.2643, 0.2988]], "relaxed_in": "r²SCAN+U (U = 1 eV on Cr)", "starting_structure": "a calculated one from the Alexandria database"}, "values": {"band_gap_eV": 1.53, "gap_type": "between opposite spins", "valence_top_at": "near k = (0.63, 0, −0.02)", "conduction_bottom_at": "zone-boundary point k = (0.5, 0.5, −0.5)", "least_direct_gap_eV": 1.76, "least_direct_gap_at": "zone-boundary point k = (0.5, 0.5, −0.5)", "sizes_of_the_largest_moments_within_atomic_spheres_μB": {"Cr": 0.9}}, "ground_state": {"method": "r²SCAN+U", "program": "dft", "energy_above_hull_meV_per_atom": 92, "band_gap_eV": 0.32, "magnetic_order": "ferromagnetic"}, "notes_on_the_results": {"notes": ["The valence top is in the minority spin, and the conduction bottom in the other.", "The remaining notes are on the crystal's structure and ground state.", "The crystal's relaxation began in space group Fm-3m with 10 atoms in the primitive cell, and didn't keep that symmetry."]}, "run_times": {"this_property": ["HSE06 single point with band energies (10 atoms, 60 k-points, bands at 9 k-points, spin-polarised): 52 s on 16 vCPUs (Intel Xeon)."]}}